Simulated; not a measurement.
{"material": "amorphous Sb₁₉Te₈₁", "family": "selector and phase-change alloys", "design": {"base": "Te", "second": "Sb", "second_percent": 19, "third": null, "third_percent": 0, "fourth": null, "fourth_percent": 0}, "nominal_atomic_percent": {"Sb": 19.0, "Te": 81.0}, "method": "One cell of this glass, which learned potentials quenched from the melt and DFT then relaxed. One cell's values scatter about the glass's. The melts were cooled under a load, which was chosen to bring six trial glasses near their measured densities. So fast a quench leaves more disorder than a real glass has, and the composition may really crystallise or unmix. VASP then calculated the cells in r²SCAN+rVV10 at one k-point, without spin. A cell counts as relaxed if no force is over 0.15 eV/Å. A learned potential proposes how the ions follow a strain or a field, and directions in which it slides are pinned. That can leave one cell's modulus a fifth too high. The moduli are Voigt's averages, an upper bound. Neighbours are counted within 0.4 Å of the sum of their covalent radii but not across four-membered rings, and their means are over the atoms. The mean bond length averages each kind of bond's median. The formation energy is from the elements' crystals and molecules, whose runs had their own cutoff and k-meshes, with no correction. The electrons' responses are plain r²SCAN's. The spectrum is of independent electrons on a finer mesh, with the empty bands raised by HSE06's shift. Tauc's line is fitted where α is 100,000 to 400,000 per cm. The index is at 1550 nm, from that spectrum alone. The index leaves out the defects' absorption, below the Tauc gap or under 0.25 eV in r²SCAN. A nearly gapless cell's index can be a fifth from the others'.", "check_against_measurements": {"summary": "Against measurements on chalcogenide films and glasses, this method's mean error, and its root-mean-square error in a change, were: density 3% low and 4% (32 cases, and 1 with no value); Young's modulus 14% low and 20% (32 cases); index 7% high and 11% (18 cases); dielectric constant κ 4% high and 24% (8 cases, and 2 with no value); Tauc gap 22% low and 29% (27 cases). Over amorphous materials of all sorts, they were 1% high and 2% for 50 bond lengths, and 1% high and 13% for 53 coordination numbers. Between like materials the Tauc gap did no better than predicting no change. There were too few cases to judge dielectric constant κ. No formation energy or thermal conductivity was compared.", "properties": {"density": {"bar": "met", "least_change_taken_as_resolved": "10%"}, "Young's modulus": {"bar": "missed, with an error in a change of 20%, against a bar of 13% and 44% for predicting no change", "least_change_taken_as_resolved": "22%"}, "refractive index": {"bar": "missed, with an error in a change of 11%, against a bar of 3.5% and 22% for predicting no change", "least_change_taken_as_resolved": "13%"}, "mean bond length": {"bar": "missed, with an error in a change of 2.7% among films, against a bar of 2% and 22% for predicting no change", "least_change_taken_as_resolved": "4%"}, "mean coordination number": {"bar": "missed, with an error in a change of 13% (15% among films), against a bar of 10% and 69% for predicting no change", "least_change_taken_as_resolved": "17%"}}, "failed": {"Tauc gap, between like materials": "an error in a change of 29%, against a bar of 9% and 24% for predicting no change"}}, "atoms_in_the_cell": {"Sb": 20, "Te": 83}, "density_g_per_cm3": 5.692, "youngs_modulus_gpa": 18.692, "mean_coordination": 2.466, "mean_bond_length_angstrom": 2.881, "formation_energy_ev_per_atom": 0.06, "refractive_index": 4.787, "tauc_gap_ev": 0.701, "bulk_modulus_gpa": 14.324, "shear_modulus_gpa": 7.287, "hse06_gap_between_levels_at_gamma_ev": 0.357, "failures": ["It gave no response to a field. Its gap in r²SCAN is under 0.25 eV, which is too narrow for a finite field."], "structure_from_the_learned_potential": {"cubic_cell_side_angstrom": 15.235, "positions_angstrom": {"Sb": [[15.1, 14.364, 11.705], [13.159, 1.753, 14.236], [13.28, 12.827, 15.198], [7.972, 0.852, 11.588], [5.705, 0.777, 5.378], [13.379, 3.299, 2.828], [9.671, 3.152, 4.577], [12.46, 6.041, 14.359], [4.323, 10.498, 12.708], [9.611, 15.167, 6.846], [9.914, 12.553, 10.837], [3.274, 9.25, 4.992], [7.868, 9.47, 10.804], [2.014, 5.178, 6.073], [5.67, 7.372, 1.772], [11.759, 7.177, 2.91], [11.809, 8.403, 9.785], [14.879, 4.143, 11.529], [0.941, 10.089, 14.24], [13.417, 13.139, 7.351]], "Te": [[4.863, 12.98, 5.078], [7.017, 12.899, 11.343], [2.257, 7.221, 10.973], [9.705, 9.462, 1.654], [7.165, 2.618, 8.804], [12.081, 5.691, 6.857], [1.11, 8.613, 3.252], [2.018, 6.051, 2.6], [8.603, 12.494, 4.146], [4.578, 6.727, 4.703], [11.78, 9.526, 4.645], [6.766, 6.821, 10.561], [6.961, 15.044, 8.037], [13.811, 5.772, 4.363], [1.502, 2.924, 2.16], [14.122, 1.104, 9.788], [8.744, 3.414, 12.692], [2.829, 6.694, 15.029], [2.396, 2.432, 4.922], [1.706, 12.016, 3.08], [1.652, 10.438, 11.514], [14.544, 5.585, 9.108], [12.924, 11.193, 10.551], [4.257, 7.83, 8.795], [3.448, 1.56, 7.591], [3.998, 13.435, 13.472], [3.546, 10.072, 0.303], [9.772, 2.643, 7.594], [13.496, 8.137, 0.795], [6.367, 3.714, 2.493], [10.066, 11.899, 8.063], [9.876, 1.635, 15.095], [10.246, 7.914, 12.156], [9.819, 6.022, 5.253], [6.462, 3.693, 5.297], [3.991, 4.385, 8.013], [8.882, 14.445, 13.777], [13.163, 10.319, 13.187], [1.848, 8.135, 7.261], [12.206, 3.233, 11.889], [6.164, 8.149, 6.571], [7.064, 7.69, 14.465], [15.224, 3.634, 7.276], [8.319, 0.252, 4.218], [7.06, 12.19, 6.673], [0.808, 12.911, 14.479], [12.088, 1.841, 5.462], [2.817, 4.13, 13.952], [10.818, 4.035, 1.83], [4.776, 1.228, 2.545], [6.054, 3.799, 13.673], [10.366, 0.034, 10.079], [12.406, 14.324, 12.952], [13.51, 8.985, 6.811], [14.16, 11.459, 3.333], [13.039, 13.67, 4.573], [8.126, 6.188, 2.362], [8.259, 6.181, 8.205], [8.413, 9.506, 4.142], [10.298, 10.311, 13.718], [4.61, 7.464, 12.735], [5.932, 9.978, 2.789], [7.231, 10.404, 13.654], [10.89, 0.017, 1.989], [6.692, 15.213, 0.92], [5.147, 12.871, 0.811], [10.685, 5.543, 9.579], [10.139, 12.385, 1.498], [0.131, 15.155, 7.612], [9.47, 9.102, 8.125], [13.771, 0.065, 1.605], [0.096, 11.127, 7.043], [2.926, 13.628, 7.031], [2.895, 14.016, 10.676], [14.433, 4.297, 0.233], [0.662, 1.278, 13.346], [14.329, 6.869, 12.403], [2.986, 4.458, 10.921], [1.801, 14.557, 4.207], [5.498, 10.887, 9.798], [4.051, 1.28, 10.815], [1.575, 0.207, 1.428], [5.21, 1.076, 13.503]]}}, "structure_relaxed_by_dft": {"cubic_cell_side_angstrom": 15.605, "positions_angstrom": {"Sb": [[15.39, 14.933, 12.19], [13.471, 1.949, 14.631], [13.445, 13.316, 15.484], [8.176, 0.439, 11.663], [5.891, 0.926, 5.472], [13.717, 3.38, 2.738], [10.013, 3.183, 4.527], [12.585, 6.263, 14.746], [4.296, 10.634, 12.787], [9.688, 15.435, 6.954], [10.239, 12.568, 10.728], [3.257, 9.506, 5.073], [7.957, 9.444, 11.065], [2.091, 5.135, 6.455], [5.944, 7.323, 1.651], [11.887, 7.051, 3.191], [12.117, 8.662, 9.894], [15.345, 4.774, 12.268], [0.771, 10.566, 14.408], [13.344, 13.503, 7.59]], "Te": [[5.037, 13.425, 5.274], [7.483, 12.775, 11.426], [2.243, 7.178, 11.067], [10.451, 9.487, 2.014], [7.759, 2.873, 8.934], [12.848, 5.437, 6.757], [0.948, 8.728, 3.557], [2.176, 6.431, 2.538], [8.586, 12.802, 4.061], [4.531, 7.016, 4.662], [12.024, 9.534, 4.687], [7.034, 6.689, 10.846], [7.171, 0.143, 8.171], [14.341, 5.768, 4.337], [1.418, 3.33, 2.457], [14.391, 1.054, 10.125], [9.245, 2.888, 12.686], [3.166, 7.201, 15.38], [2.322, 2.501, 5.262], [1.758, 12.512, 3.353], [1.633, 10.904, 11.733], [14.923, 5.922, 9.692], [13.778, 11.48, 11.005], [4.594, 8.002, 8.829], [3.539, 1.271, 7.715], [4.699, 13.827, 13.215], [3.346, 10.568, 0.013], [10.331, 2.53, 7.582], [13.318, 8.376, 0.953], [6.583, 4.004, 2.896], [10.226, 11.821, 7.949], [9.86, 1.468, 15.125], [10.53, 8.32, 12.504], [10.335, 5.923, 5.661], [6.637, 3.785, 5.718], [4.288, 4.547, 8.258], [8.891, 14.618, 13.997], [13.129, 10.937, 13.65], [2.114, 8.585, 7.547], [12.762, 3.61, 12.295], [6.309, 8.221, 6.563], [7.588, 7.217, 14.886], [0.126, 3.843, 8.003], [8.492, 0.315, 4.285], [7.395, 12.614, 6.744], [0.629, 13.315, 15.016], [12.394, 1.84, 5.247], [3.552, 4.442, 14.856], [11.067, 4.109, 1.847], [4.788, 1.439, 2.719], [6.272, 4.075, 14.155], [10.58, 15.331, 10.142], [12.722, 14.979, 13.244], [13.738, 8.958, 7.105], [14.651, 11.559, 3.641], [13.287, 13.666, 4.719], [8.24, 6.407, 3.013], [8.802, 6.032, 8.782], [8.283, 9.894, 3.876], [10.219, 10.696, 13.929], [4.399, 7.701, 12.722], [6.089, 10.169, 2.169], [7.205, 9.817, 13.908], [11.004, 15.375, 1.933], [6.437, 0.168, 0.909], [4.741, 13.568, 0.443], [11.515, 5.788, 9.734], [10.345, 12.726, 1.385], [15.573, 15.184, 8.097], [9.696, 9.028, 8.312], [13.924, 0.175, 1.693], [15.094, 11.319, 7.805], [3.24, 14.071, 7.288], [3.005, 14.974, 11.182], [14.717, 4.606, 0.2], [0.581, 1.533, 13.857], [14.407, 7.398, 12.882], [3.157, 4.418, 10.859], [1.501, 15.047, 4.25], [5.473, 10.585, 9.832], [4.604, 1.589, 10.964], [1.316, 0.604, 1.643], [5.412, 1.411, 13.822]]}}, "run_times": ["melt and quench on a learned NEP in LAMMPS, and an anneal on PET-MAD-S 1.6, 6 runs (97 to 104 atoms): 943 to 1,326 s each on 4 vCPUs (AMD EPYC).", "r²SCAN+rVV10 relaxation in VASP, 5 runs (97 to 103 atoms): 716 to 2,687 s each on 16 vCPUs (AMD EPYC, Intel Xeon).", "a step, with no result, 3 runs: 86 to 135 s each on 16 vCPUs (AMD EPYC).", "r²SCAN+rVV10 elastic constants in VASP, 5 runs (97 to 103 atoms): 899 to 3,066 s each on 16 vCPUs (AMD EPYC, Intel Xeon).", "HSE06 levels in VASP, 3 runs (97 to 103 atoms): 186 to 284 s each on 16 vCPUs (AMD EPYC).", "r²SCAN optical spectrum in VASP, 3 runs (97 to 103 atoms): 753 to 927 s each on 16 vCPUs (AMD EPYC)."]}